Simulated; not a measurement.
{"formula": "Eu2MnSi2O7", "space_group": "P-42_1m", "property": "magnetic ground state among collinear orders", "method": {"name": "r²SCAN+U (U = 1.7 eV on Mn)", "program": "dft", "known_error": "On oxides and halides with a U in our tests, it told rightly whether a magnet has a net moment or is an antiferromagnet in 158 of 184, missed measured ordered moments by 0.3 μB on average, and gave an order to 10 of 11 that really have none. Its competing phases and elements may have used one too. Put on one zero, their energies agreed within 0.13 meV per atom in nine of ten, but about one magnetic run in fifty ended in another state."}, "notes": ["The moments are spins alone, and a site's is that within a sphere whose radius is about 0.4 of its atom's shortest bond.", "A label such as O3 counts that element's sites, in the structure's order.", "r²SCAN can make the volume of a compound of divalent Eu 5% too small.", "r²SCAN puts europium's filled 4f states too high, so the real gap may be much wider than r²SCAN's."], "caution": "Some of these results are doubtful; see the notes after them.", "values": {"magnetic_order": "ferrimagnetic", "kind_of_order_is_decided_in_this_method": true, "net_moment_μB_per_formula_unit": 9.0, "magnetisation_T": 0.62, "site_moments_μB": {"Eu": 6.78, "Mn": -4.04, "O3": -0.04}, "list_of_orders": [{"order": "the ground state's order (spins opposed in none of the Mn–Mn pairs at 5.14 Å, none at 5.75 Å, none of the Eu–Eu pairs at 3.81 Å, none at 4.29 Å and all of the Eu–Mn pairs at 3.95 Å)", "energy_meV_per_magnetic_atom": -9.9}, {"order": "spins opposed in none of the Mn–Mn pairs at 5.14 Å, none at 5.75 Å, half of the Eu–Eu pairs at 3.81 Å, half at 4.29 Å and 3/4 of the Eu–Mn pairs at 3.95 Å", "energy_meV_per_magnetic_atom": -6.2}, {"order": "spins opposed in none of the Mn–Mn pairs at 5.14 Å, all at 5.75 Å, none of the Eu–Eu pairs at 3.81 Å, none at 4.29 Å and half of the Eu–Mn pairs at 3.95 Å", "energy_meV_per_magnetic_atom": -5.5}, {"order": "spins opposed in all of the Mn–Mn pairs at 5.14 Å, all at 5.75 Å, none of the Eu–Eu pairs at 3.81 Å, none at 4.29 Å and half of the Eu–Mn pairs at 3.95 Å", "energy_meV_per_magnetic_atom": -4.9}, {"order": "parallel spins", "energy_meV_per_magnetic_atom": 0}]}, "measured": ["Measured: ordered moment 7.3 μB (for Eu, 3 K, neutron powder diffraction).", "Measured: ordered moment 5 μB (for Mn, 3 K, neutron powder diffraction).", "Measured: saturation moment per atom 0.75 μB (powder, M(H) up to 9 T at 1.8 K)."], "structure": {"cell": {"a": 8.128, "c": 5.141}, "sites": [["Eu", "4e", 0.1656, 0.6656, 0.4934], ["Mn", "2a", 0, 0, 0], ["Si", "4e", 0.3628, 0.8628, 0.0611], ["O", "2c", 0, 0.5, 0.8363], ["O", "4e", 0.3589, 0.8589, 0.7495], ["O", "8f", 0.0784, 0.1958, 0.79]], "relaxed_in": "r²SCAN+U (U = 1.7 eV on Mn)", "starting_structure": "a measured one from the Crystallography Open Database"}, "ground_state": {"method": "r²SCAN+U", "program": "dft", "energy_above_hull_meV_per_atom": 0}, "notes_on_the_results": {"notes": ["By their coarse meshes of k-points, the list's energies can be several meV off.", "The lowest calculated mixture of competing phases rests on the fitted energy of Mn, with which that metal's compounds are usually off by 0.1 eV for each of its atoms, and seldom by over 0.3. Alloys and other metal-rich compounds of Mn are left out in r²SCAN+U, and one of them might lower the mixture.", "Going by its formulas, the lowest mixture of competing phases holds more trivalent Eu than the crystal does. r²SCAN binds that ion too weakly, and so puts the crystal too low against that mixture.", "Spins are parallel out to 3.81 Å, and opposed in all of the Eu–Mn pairs at 3.95 Å and in all at 4.00 Å.", "This is the lowest state found from 19 collinear starts. The list's distances and energies, per Eu or Mn atom, are from rougher runs with fewer k-points, on the structure relaxed from parallel spins. With the full k-points, and relaxed only where that promised a gain, this state lies 10.1 meV per Eu or Mn atom below parallel spins. Relaxing this order promised next to no gain, so its structure is the one to which the parallel start relaxed. The list leaves out further states, from −4.2 up.", "The electrons with a U may settle in several states, and this is the lowest that a search found in this cell."]}}